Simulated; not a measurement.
{"formula": "Y2AgAu6", "space_group": "C2/m", "property": "Mössbauer parameters", "of": {"nucleus": "197Au"}, "method": {"name": "r²SCAN", "program": "dft", "known_error": "Those of linear gold(I) were 11 to 38% too small, and those of square-planar gold(III) up to 1.9 mm/s off, most of all where the measured one is near zero."}, "notes": ["Spin–orbit coupling is left out, which can move the gradients at and beside Au. In our tests it moved some heavy elements' by next to nothing, and Bi's in Bi₂Se₃ by over half.", "Where the asymmetry is near 1, the signs and Vzz's axis say little.", "The line was fitted to shifts from −1.47 to +2.45 mm/s, so one outside that range may be further off."], "values": {"sites": {"Au1": {"isomer_shift_mm_per_s": null, "quadrupole_splitting_mm_per_s": 1.7, "Vzz_1e21_V_per_m2": 16.0, "asymmetry": 0.15, "Vzz_axis": "along b"}, "Au2": {"isomer_shift_mm_per_s": null, "quadrupole_splitting_mm_per_s": -1.01, "Vzz_1e21_V_per_m2": -8.56, "asymmetry": 0.86, "Vzz_axis": "at 22° to its shortest bond (to Au)"}}}, "structure": {"cell": {"a": 5.163, "b": 15.686, "c": 5.136, "beta": 119.8}, "sites": [["Y", "4g", 0, 0.158, 0], ["Ag", "2c", 0, 0, 0.5], ["Au", "4i", 0.3539, 0, 0.1811], ["Au", "8j", 0.1652, 0.3298, 0.3267]], "relaxed_in": "r²SCAN", "starting_structure": "a calculated one from the Alexandria database"}, "ground_state": {"method": "r²SCAN", "program": "dft", "energy_above_hull_meV_per_atom": 99, "magnetic_order": "none"}, "notes_on_the_results": {"notes": ["The parameters are for atoms at rest. Velocities are for the γ ray of 77.3 keV. The splitting has the sign of eQVzz, for the ground level's tabulated quadrupole moment Q of +547 mb (Stone, IAEA, INDC(NDS)-0833, 2021). A site's number counts its element's sites in the structure's order.", "At Au1 the isomer shift comes out as +2.55 mm/s.", "At Au2 the isomer shift comes out as +4.58 mm/s.", "By Löwdin's projections in the DFT code, Au1's d orbitals hold 9.72 electrons, and dxy + dx²−y² − (dxz + dyz)/2 − dz² is +0.04, with z along the axis of Vzz; Au2's d orbitals hold 9.68 electrons, and dxy + dx²−y² − (dxz + dyz)/2 − dz² is +0.01, with z along the axis of Vzz. These counts move charge from anions to cations, so they compare only between sites with like neighbours, and to about 0.03 electron. A positive imbalance makes Vzz more positive, but uneven p orbitals, which aren't counted, often outweigh it.", "The isomer shift is against a source in Pt, from the density at the nucleus by a straight line that is fitted to the measured shifts of 12 sites. It misses those by nearly a fifth of their range, so the shift isn't given as a value."]}, "run_times": {"this_property": ["r²SCAN single point with electric field gradients (9 atoms, 2,187 k-points): 83 s on 16 vCPUs (Intel Xeon).", "r²SCAN single point with electric field gradients on a coarser k-mesh as a check (9 atoms, 1,029 k-points): 83 s on 4 vCPUs (Intel Xeon).", "r²SCAN single point (9 atoms, 480 k-points): 59 s on 16 vCPUs (Intel Xeon).", "Together these used 43 vCPU-minutes."]}}